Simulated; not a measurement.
{"formula": "C6H18N2O6S2Zn", "space_group": "C2/c", "property": "surface energy and band edges", "of": {"face": "(1 1 0)", "terminations": ["H, with H at 0.12 Å, 2 H at 0.43 Å, C2H3N (out of C2H3NO) at 1.14 Å and H at 1.40 Å beneath it as cut", "O (out of C2H3NO), with H at 0.43 Å, H3NSO at 1.37 Å, HO at 1.96 Å, O at 2.14 Å, CO at 2.26 Å, C at 2.47 Å, 2 H at 2.56 Å, S at 2.71 Å, H at 2.85 Å, Zn at 3.20 Å, C at 3.29 Å, HO at 3.37 Å, HO at 3.46 Å, C at 3.54 Å, Zn at 3.62 Å, H at 3.98 Å, S at 4.12 Å, 2 H at 4.27 Å, C at 4.36 Å, CO at 4.56 Å, O at 4.69 Å, HO at 4.87 Å, H3NSO at 5.46 Å, H at 5.72 Å, H at 5.84 Å, 2 H at 6.14 Å, H at 6.40 Å, C2H3NO at 6.86 Å and H at 7.12 Å beneath it as cut"]}, "method": {"name": "r²SCAN+rVV10 on a slab", "program": "dft"}, "notes": ["The cut isn't flat, but goes round some atoms.", "The cut breaks only hydrogen bonds, 5.9 H···O (1.72 to 1.81 Å) per nm², for the two new faces together.", "The slab's two sides differ, so its energy and stress are their means, and any pair of numbers is in the order of the terminations.", "The slab is bare and stoichiometric. A learned potential (PET-OMat) chose its cut.", "The remaining notes are on the crystal's structure and ground state.", "The gap in r²SCAN+rVV10 is typically 20 to 30% too narrow, by our tests."], "caution": "Some of these results are doubtful; see the notes after them.", "values": {"mean_surface_energy_J_per_m2": null, "ionisation_energy_eV": null, "electron_affinity_eV": null}, "structure": {"cell": {"a": 20.112, "b": 8.481, "c": 8.037, "beta": 107.83}, "sites": [["N", "8f", 0.0903, 0.1403, 0.0031], ["H", "8f", 0.0474, 0.1986, 0.019], ["H", "8f", 0.0856, 0.1418, 0.8703], ["H", "8f", 0.0901, 0.0247, 0.0461], ["H", "8f", 0.1319, 0.1773, 0.3422], ["H", "8f", 0.1459, 0.3487, 0.0888], ["H", "8f", 0.1959, 0.0516, 0.3071], ["H", "8f", 0.1961, 0.1925, 0.0444], ["H", "8f", 0.2113, 0.3985, 0.413], ["H", "8f", 0.2245, 0.2027, 0.6532], ["Zn", "4e", 0, 0.4728, 0.25], ["C", "8f", 0.1557, 0.2222, 0.1043], ["C", "8f", 0.1776, 0.174, 0.2951], ["C", "8f", 0.2341, 0.2818, 0.4077], ["O", "8f", 0.0182, 0.3339, 0.4545], ["O", "8f", 0.0849, 0.4206, 0.75], ["O", "8f", 0.0898, 0.1497, 0.6601], ["S", "8f", 0.0908, 0.3181, 0.5968]], "relaxed_in": "r²SCAN+rVV10", "starting_structure": "a measured one from the Crystallography Open Database", "slab": {"atoms": 210, "thickness_A": 23.3, "surface_cell": {"a": 8.04, "b": 10.91, "gamma": 106.4}}}, "ground_state": {"method": "r²SCAN+rVV10", "program": "dft", "energy_above_hull_meV_per_atom": 134, "magnetic_order": "none"}, "notes_on_the_results": {"notes": ["As cut, the slab has an electric field inside, from a polar cut or from charge that passes between its sides, and it wasn't relaxed. Another termination of this face needn't have one. Such a field tilts a slab's levels, and makes its energy depend on its thickness. So its figures are unreliable, and none is given as a value.", "The remaining notes are on the crystal's structure and ground state.", "Its volume ends 5% smaller than in the measured structure from which it began. The calculation leaves out thermal and zero-point expansion."], "on_the_method": {"known_error": "None applies, since it gives no value."}}, "run_times": {"this_property": ["The learned potential PET-OMat, first guess at the structure, which DFT may not use (70 atoms): 33 s on 4 vCPUs (AMD EPYC).", "The learned potential PET-OMat, screening and relaxations of candidate slabs, 8 runs: from 11 s (at most 128 atoms) to 13 min (at most 200 atoms, 1 face) on 16 vCPUs, summing to 47 min.", "r²SCAN+rVV10 single point, 19 runs: from 9 s (70 atoms, 3×3×3 k-mesh) to 8.4 min (210 atoms, 25 k-points, cell with vacuum) on 16 vCPUs, summing to 42 min.", "r²SCAN+rVV10 relaxation in a fixed cell, 4 runs (cell with vacuum): from 43 s (140 atoms, 4 k-points, 12 steps) to 7.5 min (210 atoms, 20 k-points, 21 steps) on 16 vCPUs, summing to 11 min.", "HSE06 single point with band energies (70 atoms, 9 k-points, bands at 1 k-point): 21 s on 16 vCPUs (Intel Xeon).", "r²SCAN+rVV10 single point with band energies, 2 runs (70 atoms, bands at 1 k-point): 7 s (15 k-points) and 8 s (9 k-points) on 16 vCPUs (AMD EPYC).", "HSE06 single point (140 atoms, 6 k-points, cell with vacuum): 4.5 min on 16 vCPUs (AMD EPYC).", "Together these used 28 vCPU-hours.", "These runs were for 6 cuts of its faces together."]}}